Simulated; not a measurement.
{"material": "amorphous Ta₆₀Si₄₀", "nominal_atomic_percent": {"Si": 40, "Ta": 60}, "how_its_cells_were_made": "The learned potential PET-MAD-S 1.6 cooled 6 melts of about 100 atoms (starting temperature 2900 to 3500 K) at 31 to 38 K/ps, with its pressure corrected to DFT's, to 45% of their starting temperature, and then to 300 K in a few ps. VASP, in r²SCAN at one k-point, without spin, then relaxed each glass's atoms and volume at 0 K. So fast a quench leaves more disorder than a real glass has, and the composition may really crystallise or unmix.", "cell": "Number 2 of 6. One cell's values scatter about the glass's.", "atoms_in_the_cell": {"Si": 40, "Ta": 60}, "structure": {"method": "A learned potential's quench, relaxed in r²SCAN by VASP.", "cubic_cell_side_angstrom": 11.762, "positions_angstrom": {"Si": [[11.64, 7.97, 1.72], [11.57, 11.24, 10.05], [0.18, 2.6, 2.24], [5.52, 11.74, 6.43], [11.39, 5.14, 9.26], [6.9, 5.38, 6.11], [1.77, 10.58, 2.52], [8.82, 4.62, 7.13], [6.0, 2.3, 6.71], [5.64, 4.82, 2.2], [6.08, 0.89, 4.04], [8.71, 3.03, 4.43], [8.53, 3.32, 9.17], [10.82, 5.5, 6.17], [2.7, 3.65, 10.09], [3.87, 7.18, 11.31], [1.72, 6.46, 0.9], [3.98, 6.33, 4.77], [5.74, 7.67, 9.65], [8.67, 8.45, 4.07], [5.21, 11.67, 10.47], [4.01, 9.64, 2.01], [9.68, 6.65, 8.86], [7.16, 2.25, 2.07], [8.42, 10.97, 3.87], [7.46, 8.52, 8.14], [5.93, 3.44, 8.96], [4.74, 8.55, 4.48], [0.74, 8.92, 9.87], [10.76, 5.42, 1.6], [7.97, 10.82, 7.63], [11.1, 0.46, 6.1], [7.76, 9.53, 0.67], [3.34, 3.79, 4.39], [2.32, 2.54, 0.88], [7.28, 1.3, 11.47], [2.87, 6.34, 7.52], [11.29, 2.77, 9.0], [3.11, 11.08, 7.15], [0.42, 8.65, 5.42]], "Ta": [[10.45, 1.02, 3.72], [8.26, 7.86, 10.59], [5.18, 9.34, 11.51], [10.37, 9.69, 0.07], [1.67, 4.63, 2.62], [6.45, 6.58, 0.41], [1.66, 3.99, 7.76], [1.85, 6.2, 10.06], [11.03, 10.06, 3.01], [5.38, 7.34, 6.96], [3.24, 8.42, 9.04], [6.56, 6.68, 3.91], [1.27, 1.18, 7.64], [2.01, 8.12, 3.44], [5.36, 10.13, 8.41], [4.52, 2.46, 2.38], [3.25, 0.05, 0.79], [3.58, 1.59, 5.66], [8.26, 4.84, 2.49], [7.0, 1.18, 8.82], [10.8, 7.0, 3.98], [0.64, 10.21, 7.62], [2.0, 9.0, 0.37], [9.19, 5.12, 11.22], [1.53, 5.78, 5.32], [7.81, 10.74, 10.25], [6.5, 9.17, 2.73], [2.85, 8.61, 6.19], [9.92, 0.56, 8.31], [6.18, 3.49, 4.46], [1.35, 1.58, 10.41], [4.55, 4.48, 6.69], [0.94, 2.6, 5.09], [11.19, 7.06, 11.11], [2.6, 11.0, 9.87], [3.73, 4.76, 0.48], [0.39, 4.02, 11.5], [8.78, 7.22, 6.39], [10.83, 4.21, 3.9], [0.3, 7.26, 7.77], [0.18, 0.29, 0.91], [9.06, 7.5, 1.65], [1.36, 11.14, 5.06], [2.13, 1.29, 3.16], [4.24, 7.11, 2.1], [4.6, 2.24, 11.13], [9.6, 2.84, 1.38], [4.05, 1.57, 8.46], [6.01, 11.58, 1.36], [8.13, 0.93, 5.8], [6.84, 3.81, 11.52], [9.95, 9.91, 5.93], [10.03, 9.25, 8.89], [10.46, 2.89, 6.51], [6.82, 9.63, 5.62], [4.08, 11.06, 4.07], [9.78, 1.61, 10.81], [4.47, 5.42, 9.44], [8.89, 0.03, 1.4], [7.27, 5.71, 8.87]]}}, "density": {"method": "The volume that VASP's r²SCAN gave after the learned potential's quench.", "known_error": "Against 31 measured amorphous metals it was 3% high on average, and its root-mean-square error in a change was 9%.", "g_per_cm3": 12.2}, "resistivity": {"method": "Calculated by the Kubo–Greenwood formula, in r²SCAN without spin, by our plane-wave PAW DFT code, at 500 eV on a shifted 3×3×3 mesh. The formula's delta function is broadened to a half-width of 0.1 eV at 1/e of its height. The conductivity is averaged over the axes. The structure is VASP's relaxed one, with no thermal motion, so the temperature enters only by the Fermi function. Spin–orbit coupling, localisation beyond the cell, and a real sample's impurities, voids and surfaces are left out.", "known_error": "It narrowly missed our bar on 93 measured amorphous metals with under 40% of Mn, Fe and Co. It was about 10% low on average, and the root-mean-square error of the logarithm was 26% (32% among films), against 53% for one constant. By a split made afterwards, the 71 that are based on transition metals give 21% against 28%, with 83% of clearly different pairs in the right order, where our bar is 85%. All ten that measure over 300 µΩ cm came out at 0.4 to 0.7 of that. Only one of the 93 held nitrogen, and none was a boride or phosphide of an early transition metal.", "at_300_k_microohm_cm": 181.0, "at_other_broadenings_microohm_cm": {"0.05 eV": 188.0, "0.2 eV": 181.0, "0.4 eV": 181.0}, "notes_on_the_results": {"cautions": ["Among the checked alloys that were calculated at 100 to 200 µΩ cm, one constant did as well as this method (22%), so a small difference from another such alloy may not be real."]}}, "density_of_states": {"method": "Our sums over the same levels, in r²SCAN without spin, by our plane-wave PAW DFT code, each broadened by exp(−x²/s²) with s = 0.15 eV, and counting both spins.", "known_error": "It wasn't checked against measurements. A measured Sommerfeld coefficient is larger than the bare one, by the electrons' coupling to vibrations and spins.", "at_the_fermi_level_per_ev_and_atom": 0.47}, "run_times": ["r²SCAN ground state and Kubo–Greenwood sums in our DFT code (100 atoms): 196 s on 16 vCPUs (AMD EPYC)."]}